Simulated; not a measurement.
{"formula": "Li3NiCoMnO6", "space_group": "C2", "property": "the electronic and static permittivities, Born charges and optical vibrations at Γ", "method": {"name": "the dielectric response, starting from the crystal as relaxed in BLYP", "program": "our DFT code", "run_in": "BLYP", "as_run": ["Our DFT code calculated the response to a field and the vibrations at Γ by perturbation theory in BLYP, for the relaxed crystal, in its magnetic order."], "by_quantity": ["birefringence: BLYP, of the electrons alone, at long wavelengths; in size", "refractive index: BLYP, of the electrons alone, at long wavelengths"], "in_general": "Perturbation theory gives the electronic permittivity and, except in most magnets, the Born charges. Where it can't take the ground state's functional, another stands in. Harmonic vibrations give the ions' part. Against measurements, r²SCAN's electronic permittivity was typically 5% off (HSE06's 2%), at worst 31% high or 66% low, and the top frequency 3%. Across 120 crystals, r²SCAN's static permittivity was typically 4% off below 20, and 21% above. Our DFT code gives the electrons' response and force constants. A repeat uses VASP. Our own scripts take slopes where runs give only forces or Berry phases, impose symmetry and sum rules, find the modes, and apply Gonze and Lee's formulas.", "caveats": ["In our tests r²SCAN's ε∞ was 7% above measurement in GaAs, but 29% in Cu₂O, whose band edge has d states.", "The real crystal has Ni, Co and Mn mixed on one site. This is an ordered model of it."]}, "notes": ["Our DFT code calculated the response to a field and the vibrations at Γ by perturbation theory in BLYP, for the relaxed crystal, in its magnetic order."], "caution": "Some of these results are doubtful; see the notes after them.", "structure": {"cell": {"a": 5.056, "b": 8.755, "c": 5.09, "beta": 109.44}, "sites": [["Li", "2a", 0, 0, 0], ["Li", "2a", 0, 0.3343, 0], ["Li", "2a", 0, 0.6734, 0], ["Ni", "2b", 0, 0.1676, 0.5], ["Co", "2b", 0, 0.8345, 0.5], ["Mn", "2b", 0, 0.5012, 0.5], ["O", "4c", 0.2227, 0.6662, 0.7248], ["O", "4c", 0.2479, 0.4925, 0.2794], ["O", "4c", 0.2478, 0.3446, 0.722]], "relaxed_in": "BLYP", "starting_structure": "a calculated one from the Materials Project"}, "values": {"electronic_permittivity": 7.71, "static_permittivity": 26.4, "refractive_index": 2.776, "birefringence": 0.965, "lowest_optical_vibration_at_Γ_in_cm⁻¹": 145, "highest_vibration_at_Γ_without_the_longitudinal_shift_in_cm⁻¹": 558, "highest_vibration_at_Γ_with_the_longitudinal_shift_in_cm⁻¹": 592}, "notes_on_the_results": {"notes": ["Electronic permittivity ε∞, with the ions held: 9.29 along b, and from 4.42 to 9.41 in the plane of a and c, with a mean of 7.71. Well below the gap and above the vibrations, the mean gives a refractive index of 2.776, and the birefringence is 0.965. In BLYP, whose gaps are usually too narrow, the least direct gap is only 0.95 eV, so the index and the figures that follow from it may be too large. In our tests r²SCAN's ε∞ was 7% above measurement in GaAs, but 29% in Cu₂O, whose band edge has d states.", "Born charges in e, as means over directions, with their range over an element's sites: Li +1.35, Ni +1.90, Co +1.96, Mn +4.33, O −2.06 to −2.01.", "Static permittivity, with the ions free and the cell held: 29.2 along b, and from 16.4 to 33.6 in the plane of a and c, with a mean of 26.4. Of the 18.7 that the ions add to the mean, 5.06 comes from the vibration at 145 cm⁻¹ (kinetic energy 84% Li) and 3.76 from that at 168 cm⁻¹ (92% Li). The polar vibrations' mean frequency, weighted by what each adds and taken over inverse squares, is 197 cm⁻¹.", "Optical vibrations at Γ, without the longitudinal shift, run from 145 to 558 cm⁻¹, and number 33. The lowest one's kinetic energy is 84% Li, and the highest one's 100% O. With the field that a long polar wave brings, the highest frequency in any direction is 592 cm⁻¹, and that vibration's kinetic energy is 52% O and 35% Li."], "on_the_method": {"caveats": ["In BLYP, whose gaps are usually too narrow, the least direct gap is only 0.95 eV, so the index and the figures that follow from it may be too large."]}}, "run_times": {"this_calculation": ["Our DFT code, BLYP DFPT Γ-point phonons, permittivity and Born charges with their ground state (24 atoms, 108 k-points, 144-point k-mesh for the field's response in a reduced basis, spin-polarised): 93 min on 16 vCPUs (Intel Xeon)."]}}